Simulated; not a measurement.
{"capacitor": "A film of tetragonal (P4mm) BaTiO₃ (001), 17 cation planes thick, ending in TiO₂, at the polar bulk's lattice, between TiN(001) electrodes", "model": "It's a periodic stack at 0 K, which starts as one domain with abrupt, coherent interfaces, though the search may move their outermost anions. One slab of the electrode joins the film's top to the next image's bottom, which shorts the capacitor. The cell's area is 15.7 Å², each plane has 1 of the film's cations, and the electrodes are strained onto it. All but three planes at each face of the film move sideways as one, so in its middle the octahedra can't tilt, nor the film polarise in its plane. Each electrode is centred on the fourfold axis of a simple perovskite's cell, and the stack is held to whatever symmetry it has.", "method": "Plane-wave PAW DFT in VASP 6.6.1 at 520 eV, with 6 irreducible k-points, Gaussian smearing of 0.15 eV and no spin. For each face the learned potential PET-MAD proposed structures, from the registries that keep a simple perovskite's fourfold axis, at one orientation of the electrode. The whole stack's atoms and its third cell vector were then relaxed in r²SCAN+rVV10, with PET-MAD proposing the steps. Every other method is a single point on that structure. A barrier is the distance from the Fermi level to the film's band edge, extrapolated to its outermost cations along the straight line of the electrostatic potential at its middle's atoms, whose slope is the field. In a polar (001) fluorite that line is fitted with a tail from each face, which falls to 31% a plane, so its field is the one that the middle would have without the faces' distortions. r²SCAN+rVV10's edges are those of a crystal that repeats the film's middle, on a Γ-centred mesh and without spin–orbit coupling. Each other method's edges are those, moved by its difference from r²SCAN+rVV10 in the bulk. r²SCAN+rVV10, PBEsol, LDA and RPBE, whose gaps are too small, are each self-consistent in the whole stack, as is TASK, whose gap is wider. The values with HSE06's edges keep r²SCAN+rVV10's potential and Fermi level in the stack. The polarisation is the Berry phase of the crystal that repeats the middle, and the displacement field adds the electrons' response to the film's field, by PBEsol's optical permittivity. A layer's offset is null where it lacks a fifth or more of the bulk's anions. A contact is a pair within 1.2 times the sum of its covalent radii, and isn't a bond where anions lie between two metals.", "known_errors": "These ideal interfaces miss our marks against measured ones, which are rough, oxidised and full of defects. Our 52 barriers with HSE06's edges are a mean of 0.6 eV (28%) off, counting three that we couldn't calculate as wholly wrong, and their changes between electrodes 0.47 eV (94%), with 71% of signs right. In GaN the Fermi level always came out too near the valence band, by up to 1.2 eV. In our own tests, HSE06 in the whole stack differed from its edges alone by a mean of 0.15 eV, and by up to 0.7 (25%). An electrode twice as thick moved two stacks' barriers by up to 0.07 eV (3%), and Quantum ESPRESSO matched VASP's PBEsol barriers to a mean of 0.01 eV (under 1%). The barriers' changes on switching also miss our mark. Eight are a mean of 0.7 eV (130%) from measured ones, which is worse than guessing no change. SrRuO₃'s screening length on BaTiO₃ is 2.1 and 3.4 times two measured ones. An electrode twice as thick moved two stacks' changes by 0.05 eV (14 and 10%). Faces of nearly the same energy can have very different barriers, and the search can miss a lower one. Between HfO₂, Hf₀.₅Zr₀.₅O₂ and ZrO₂ on one electrode, beyond the usual shift between those films, 30% of the barriers differed by over 0.25 eV (14% of their mean), and the worst by 2.5 eV, which can reverse the change on switching. So such a difference may come from the face that was found, and not from the film or electrode.", "numerical_checks": "The relaxation took 12 DFT points, and left a largest force of 0.008 eV/Å. A single point with spin ended with no moment over 0.05 µB. A finer k-mesh moves PBEsol's barriers by up to 0.068 eV (3.8% of its gap), and the voltage across the film from -0.278 to -0.303 V (by 9%).", "doubts": ["The electrode is strained by up to 6.1%.", "Some of these results are doubtful; see the notes after them."], "the_film's_bulk": {"lattice": "stress-free", "atoms_in_its_cell": 5, "that_cell's_r²SCAN+rVV10_edges_A": [3.965, 3.965, 4.061], "angles_deg": [90.0, 90.0, 90.0], "gaps_eV": {"r²SCAN+rVV10": 2.23, "PBEsol": 1.83, "LDA": 1.78, "RPBE": 1.91, "TASK": 2.62, "HSE06": 3.33}, "the_polar_phase's_r²SCAN+rVV10_polarisation_across_the_film_uC_per_cm2": 34.4, "its_PBEsol_optical_permittivity": 5.65}, "the_electrodes": {"crystal": "rock-salt TiN", "face": "TiN(001)", "r²SCAN+rVV10_bulk_a_b_c_A": [4.222, 4.222, 4.222], "principal_strains_to_fit_the_film_percent": [-6.1, -6.1], "atomic_planes": 5, "atoms_in_its_first_plane": {"Ti": 2, "N": 2}}, "on_switching": {"about": "The downward state is the upward one inverted. Each electrode keeps one registry in both polarities, but its bonding can change. The effective screening length is ε₀ times the barrier's change over the displacement field's, and is negative where that bonding outweighs the imperfect screening.", "either_electrode": {"electron_barrier_with_the_polarisation_pointing_away_less_towards_it_eV": {"the_methods_agree_in_sign": "yes", "PBEsol_on_a_finer_k-mesh": 0.3}}}, "polarised_upwards": {"outcome": "It stays polar, with 81% of the bulk's polarisation across its middle.", "between_the_outermost_cation_planes_A": 32.18, "r²SCAN+rVV10_in_the_middle": {"upward_polarisation_of_its_structure_at_no_field_uC_per_cm2": 27.9, "upward_displacement_field_uC_per_cm2": 27.4, "strain_across_the_film_percent": -0.5}, "r²SCAN+rVV10_cation_planes_from_the_bottom": {"height_A": [0.0, 1.97, 4.03, 6.0, 8.08, 10.04, 12.12, 14.08, 16.16, 18.12, 20.19, 22.15, 24.21, 26.17, 28.22, 30.18, 32.18], "cations'_offset_above_their_layer's_anions_A": [0.13, 0.1, 0.12, 0.11, 0.12, 0.1, 0.12, 0.1, 0.12, 0.09, 0.11, 0.08, 0.09, 0.06, 0.06, 0.05, -0.01], "that_offset_in_the_bulk_A": [0.14, 0.13, 0.14, 0.13, 0.14, 0.13, 0.14, 0.13, 0.14, 0.13, 0.14, 0.13, 0.14, 0.13, 0.14, 0.13, 0.14], "states_at_the_Fermi_level_per_eV_and_cation": [0.3, 0.0029, 0.04, 0.00059, 0.036, 0.00067, 0.069, 0.0013, 0.14, 0.0026, 0.27, 0.0044, 0.42, 0.0058, 0.47, 0.0046, 0.17], "cations'_mean_Bader_charge_e": [2.18, 1.57, 2.29, 1.56, 2.29, 1.56, 2.29, 1.56, 2.29, 1.56, 2.29, 1.56, 2.28, 1.56, 2.28, 1.57, 2.07]}, "r²SCAN+rVV10_interfaces": {"bottom": {"outermost_cations_to_the_electrode's_first_plane_A": 2.2, "that_plane's_buckling_A": 0.2, "outermost_non-metals'_heights_beyond_those_cations_A": {"O": [0.13, 0.13]}, "contacts_from_the_film_to_the_electrode": [{"pair": "O–Ti", "per_nm2": 12.7, "shortest_and_mean_A": [2.03, 2.03]}, {"pair": "Ti–N", "per_nm2": 6.4, "shortest_and_mean_A": [2.14, 2.14]}, {"pair": "Ti–Ti", "per_nm2": 25.4, "shortest_and_mean_A": [2.93, 2.93]}], "Bader_charge_of_the_electrode's_nearer_half_e_per_nm2": 2.46, "outermost_non-metals'_mean_Bader_charges_e": {"O": -1.29}, "search": "Of 4 structures relaxed on PET-MAD, no other was distinct and low enough to try in DFT."}, "top": {"outermost_cations_to_the_electrode's_first_plane_A": 2.09, "that_plane's_buckling_A": 0.22, "outermost_non-metals'_heights_beyond_those_cations_A": {"O": [0.01, 0.01]}, "contacts_from_the_film_to_the_electrode": [{"pair": "O–Ti", "per_nm2": 12.7, "shortest_and_mean_A": [2.02, 2.02]}, {"pair": "Ti–N", "per_nm2": 6.4, "shortest_and_mean_A": [2.08, 2.08]}, {"pair": "Ti–Ti", "per_nm2": 25.4, "shortest_and_mean_A": [2.83, 2.83]}, {"pair": "Ba–Ti", "per_nm2": 25.4, "shortest_and_mean_A": [4.49, 4.49]}], "Bader_charge_of_the_electrode's_nearer_half_e_per_nm2": 2.34, "outermost_non-metals'_mean_Bader_charges_e": {"O": -1.3}, "search": "Of 4 structures relaxed on PET-MAD, no other was distinct and low enough to try in DFT."}}, "r²SCAN+rVV10_structure": {"formula": "Ti19O26Ba8N10", "cell_A": [[3.965, 0.0, 0.0], [0.0, 3.965, 0.0], [0.0, 0.0, 45.231]], "atoms_x_y_z_A": "Ti 0.00 0.00 -4.47; N 1.98 0.00 -4.38; N 0.00 1.98 -4.38; Ti 1.98 1.98 -4.26; N 0.00 0.00 -2.34; Ti 1.98 0.00 -2.15; Ti 0.00 1.98 -2.15; N 1.98 1.98 -2.14; O 1.98 0.00 -0.13; O 0.00 1.98 -0.13; Ti 1.98 1.98 0.00; O 1.98 1.98 1.87; Ba 0.00 0.00 1.97; O 1.98 0.00 3.91; O 0.00 1.98 3.91; Ti 1.98 1.98 4.03; O 1.98 1.98 5.89; Ba 0.00 0.00 6.00; O 1.98 0.00 7.96; O 0.00 1.98 7.96; Ti 1.98 1.98 8.08; O 1.98 1.98 9.93; Ba 0.00 0.00 10.04; O 1.98 0.00 12.00; O 0.00 1.98 12.00; Ti 1.98 1.98 12.12; O 1.98 1.98 13.98; Ba 0.00 0.00 14.08; O 1.98 0.00 16.04; O 0.00 1.98 16.04; Ti 1.98 1.98 16.16; O 1.98 1.98 18.02; Ba 0.00 0.00 18.12; O 1.98 0.00 20.08; O 0.00 1.98 20.08; Ti 1.98 1.98 20.19; O 1.98 1.98 22.06; Ba 0.00 0.00 22.15; O 1.98 0.00 24.12; O 0.00 1.98 24.12; Ti 1.98 1.98 24.21; O 1.98 1.98 26.11; Ba 0.00 0.00 26.17; O 1.98 0.00 28.15; O 0.00 1.98 28.15; Ti 1.98 1.98 28.22; O 1.98 1.98 30.13; Ba 0.00 0.00 30.18; Ti 1.98 1.98 32.18; O 1.98 0.00 32.19; O 0.00 1.98 32.19; Ti 1.98 0.00 34.21; Ti 0.00 1.98 34.21; N 1.98 1.98 34.26; N 0.00 0.00 34.43; Ti 1.98 1.98 36.31; N 1.98 0.00 36.49; N 0.00 1.98 36.49; Ti 0.00 0.00 36.58; N 1.98 1.98 38.66; N 0.00 0.00 38.67; Ti 1.98 0.00 38.68; Ti 0.00 1.98 38.68"}}, "notes_on_the_results": {"doubts": ["In this stack, in r²SCAN+rVV10 a band edge at a face is past the Fermi level, so carriers have spilled into the film and fill its middle. ", "In this stack, the bottom face's electron barrier hardly rises from PBEsol to r²SCAN+rVV10, though the gap does, so electrons in the film probably pin it, and its value with HSE06's edges may be too high."]}, "run_times": ["r²SCAN+rVV10 relaxation of the film's bulk crystal in VASP (5 atoms): 494 s on 32 vCPUs (AMD EPYC).", "r²SCAN+rVV10, PBEsol, LDA, RPBE, TASK band edges of the film's bulk crystal in VASP (5 atoms): 51 s on 32 vCPUs (AMD EPYC).", "HSE06 band edges of the film's bulk crystal in VASP (5 atoms): 881 s on 32 vCPUs (AMD EPYC).", "r²SCAN+rVV10 Berry phases and PBEsol optical permittivity of the film's bulk crystal in VASP (5 atoms): 1,003 s on 32 vCPUs (AMD EPYC).", "r²SCAN+rVV10 relaxation of an electrode's bulk crystal in VASP (8 atoms): 752 s on 16 vCPUs (AMD EPYC).", "search for an interface's structure with the learned potential PET-MAD, 2 runs (38 atoms): 31 s each on 8 vCPUs (Intel Xeon).", "first relaxation of a capacitor with the learned potential PET-MAD (63 atoms): 14 s on 8 vCPUs (Intel Xeon).", "r²SCAN+rVV10 relaxation of a capacitor in VASP, with steps from PET-MAD, 2 runs (63 atoms): 998 to 1,713 s each on 32 vCPUs (AMD EPYC).", "r²SCAN+rVV10 single point of a capacitor in VASP, with Bader charges by critic2, 2 runs (63 atoms): 352 to 612 s each on 32 vCPUs (AMD EPYC, Intel Xeon).", "PBEsol, LDA, RPBE single points of a capacitor in VASP (63 atoms): 380 s on 32 vCPUs (AMD EPYC).", "PBEsol single point of a capacitor in VASP (63 atoms): 285 s on 32 vCPUs (AMD EPYC).", "r²SCAN+rVV10 single point of a capacitor with spin in VASP (63 atoms): 811 s on 32 vCPUs (AMD EPYC).", "TASK single point of a capacitor in VASP (63 atoms): 310 s on 32 vCPUs (AMD EPYC).", "r²SCAN+rVV10 band edges and Berry phase of a crystal that repeats the film's middle in VASP (5 atoms): 103 s on 32 vCPUs (AMD EPYC)."]}